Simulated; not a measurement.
{"formula": "Ni3GeS4", "space_group": "C2", "property": "band gap and magnetic moments under pressure", "method": {"name": "r²SCAN, from cells of slightly less and more volume with the shape and atoms relaxed, at 0 K", "program": "dft", "known_error": "In our tests of r²SCAN on nine mostly stiff crystals without moments, the gap's dE/d ln V was on average 1.0 eV from the measured one and its dE/dP 7 meV per GPa, though a soft crystal's error per GPa can be many times that, and those tests say nothing of a magnet's slopes."}, "notes": ["The remaining notes are on the crystal's structure and ground state.", "r²SCAN's large moments can open a gap in a chalcogenide or pnictide of Fe, Co or Ni that is really a metal, as FeSe is, though a real gap may also be over twice as wide.", "r²SCAN can choose the wrong magnetic order, or give one to a crystal that really has none."], "caution": "The crystal's structure or ground state is in some doubt; see the notes after the results.", "structure": {"cell": {"a": 11.519, "b": 5.032, "c": 5.165, "beta": 114.03}, "sites": [["Ni", "2a", 0, 0, 0], ["Ni", "4c", 0.2476, 0.4577, 0.2177], ["Ge", "2b", 0, 0.4581, 0.5], ["S", "4c", 0.1174, 0.7131, 0.8791], ["S", "4c", 0.1372, 0.2006, 0.3948]], "relaxed_in": "r²SCAN", "starting_structure": "a calculated one from the Open Quantum Materials Database"}, "values": {"gap_slope_with_pressure_meV_per_GPa": -36.1, "gap_slope_with_log_volume_eV": 2.98, "least_direct_gap_slope_with_log_volume_eV": 1.73, "log_moment_slope_with_log_volume": 1.07, "hydrostatic_bulk_modulus_GPa": 82.6}, "ground_state": {"method": "r²SCAN", "program": "dft", "energy_above_hull_meV_per_atom": 54, "band_gap_eV": 0.13, "magnetic_order": "antiferromagnetic"}, "notes_on_the_results": {"notes": ["With 1% less and more volume (steps of 0.01 in ln V), and the shape and atoms relaxed, in the same magnetic order, the pressure changes by +0.84 and −0.81 GPa, which is a bulk modulus of 82.6 GPa. Each 1% of volume changes a by 0.30%, b by 0.42% and c by 0.31%, and the angles too.", "The r²SCAN gap changes by −30 meV when squeezed and by +29 meV when stretched, so dE/d ln V is 2.98 eV and dE/dP is −36.1 meV per GPa.", "The least direct gap changes by −17 meV when squeezed and by +17 meV when stretched, so its dE/d ln V is 1.73 eV and its dE/dP is −20.9 meV per GPa.", "The integral of the spin density's size, which is 0.45 μB per atom, changes by −1.09% when squeezed and by +1.05% when stretched, so d ln m/d ln V is 1.07.", "The remaining notes are on the crystal's structure and ground state.", "The crystal's relaxation began in space group I-42m with 8 atoms in the primitive cell, and didn't keep that symmetry.", "Against the structure on which the magnetic orders were first compared, the lowest one's relaxation strains the crystal by up to 2.9% and shifts atoms by up to 0.19 Å."]}, "run_times": {"this_property": ["r²SCAN relaxation in a fixed cell, 7 runs (16 atoms, 144 k-points, spin-polarised): from 39 s (1 step) to 1.9 min (5 steps) on 16 vCPUs (Intel Xeon), summing to 7.7 min.", "r²SCAN single point with band energies, 3 runs (16 atoms, 144 k-points, bands at 157 k-points, spin-polarised): 60 to 97 s each on 16 vCPUs (Intel Xeon), summing to 3.7 min.", "Together these used 3.0 vCPU-hours."]}}